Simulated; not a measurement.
{"formula": "In2O3", "space_group": "Pbcn", "property": "point defect", "of": {"defect": "C on O's site", "site": ["O", "8d", 0.1508, 0.3903, 0.3955]}, "method": {"name": "DD-RSH-CAM supercell at one k-point, with the atoms held where r²SCAN left them after a search in PBEsol, and corrected for its size", "program": "VASP 6.6.1, with our DFT code for the band gap and the permittivities, and pydefect 0.10.1 for the correction", "known_error": "Four deep acceptors' levels were 0.4 to 1.2 eV deeper than measured."}, "notes": ["The remaining notes are on the crystal's structure and ground state.", "The gap of an oxide of Zn, Cd, In or tetravalent Sn in r²SCAN is often half the real one."], "caution": "Some of these results are doubtful; see the notes after them.", "structure": {"cell": {"a": 7.974, "b": 5.516, "c": 5.611}, "sites": [["In", "8d", 0.1146, 0.2475, 0.0288], ["O", "4c", 0, 0.9573, 0.25], ["O", "8d", 0.1508, 0.3903, 0.3955]], "relaxed_in": "r²SCAN", "starting_structure": "a calculated one from the Materials Project"}, "values": {"host_band_gap_eV": 3.36, "stable_charges": [4, 3, 2, 1, 0], "further_charges_may_be_stable": true, "transition_levels": [{"charges": "+4/+3", "above_valence_band_eV": 3.14, "below_conduction_band_eV": 0.22, "kind": "shallow donor"}, {"charges": "+3/+2", "above_valence_band_eV": 3.24, "below_conduction_band_eV": 0.12, "kind": "shallow donor"}, {"charges": "+2/+1", "above_valence_band_eV": 3.31, "below_conduction_band_eV": 0.06, "kind": "shallow donor"}, {"charges": "+1/0", "above_valence_band_eV": 3.35, "below_conduction_band_eV": 0.01, "kind": "shallow donor"}]}, "ground_state": {"method": "r²SCAN", "program": "our DFT code", "energy_above_hull_meV_per_atom": 39, "magnetic_order": "none"}, "notes_on_the_results": {"notes": ["Charges from +4 to −2 were calculated, in a supercell of 80 atoms whose images lie 11.0 Å apart. There, at one mean-value k-point, away from Γ, VASP relaxed 23 defect structures with PBEsol, and then, with r²SCAN, the best at each charge that the defect held. A relaxation stops, often at its first step in the second functional, once it is predicted to gain under 4 meV more in the first or 8 meV in the second, and that gain is counted. One that runs out of steps may have up to 50 meV left. The size correction (after Kumagai and Oba) uses a static permittivity of 12.1 to 15.0 by axis. Of two sites it is on the one that is lowest at a charge of −2, by 0.40 eV in PBEsol. Its other charges were started only there, and on another site its levels may differ.", "VASP then ran DD-RSH-CAM on eight of the defect's structures and on the perfect cell, with the atoms held. Those are the states that were stable in r²SCAN or might become so, and the hybrid hasn't tested any other charge. The valence-band top is the perfect cell's highest level, moved by r²SCAN's step from its k-point to the true top, and the gap of 3.4 eV is DD-RSH-CAM's by our DFT code. DD-RSH-CAM's share of exact exchange falls from 100% at short range to 21% at long range, which is the inverse of the crystal's electronic permittivity, and is half way between at 0.3 Å.", "As the Fermi level rises through the gap, the defect's charge goes from +4 to +3, then +2, then +1, then 0. (+4/+3) is shallow: no deeper state of its electron was found, and a hydrogen-like model with a calculated band mass of 0.18 free-electron masses binds it by roughly 0.22 eV. (+3/+2) is shallow: no deeper state of its electron was found, and a hydrogen-like model with a calculated band mass of 0.18 free-electron masses binds it by roughly 0.12 eV. (+2/+1) is shallow: no deeper state of its electron was found, and a hydrogen-like model with a calculated band mass of 0.18 free-electron masses binds it by roughly 0.055 eV. (+1/0) is shallow: no deeper state of its electron was found, and a hydrogen-like model with a calculated band mass of 0.18 free-electron masses binds it by roughly 0.014 eV. No negative state was found to be stable in the gap (though the crossing (+4/−1) lies only 0.02 eV inside the conduction band).", "Counting from the valence-band top, the study from r²SCAN's energies, in HSE06's gap of 2.5 eV, has (+4/+3) shallow, about 0.22 eV from the conduction-band bottom by a hydrogen-like model; (+3/+2) shallow, about 0.12 eV from the conduction-band bottom by a hydrogen-like model; (+2/+1) shallow, about 0.055 eV from the conduction-band bottom by a hydrogen-like model; (+1/0) shallow, about 0.014 eV from the conduction-band bottom by a hydrogen-like model.", "At a charge of +4, it has 2 O at 1.29 to 1.32 Å and 1 In at 2.29 Å, where O had 4 In at 2.15 to 2.30 Å (of which 3 In are now 2.69 to 3.12 Å away), and lies 1.2 Å off the site, and one O atom has moved 1.0 Å towards the defect's site.", "At a charge of +4, DD-RSH-CAM leaves a force of 1.6 eV/Å, net of any in the perfect cell, on an atom, so that state might gain up to some tenths of an eV by relaxing.", "These further numbers aren't settled. Another state at a charge of +3 isn't counted, since some of the charge is in a band. If it is counted, then by DD-RSH-CAM's own states, at +4, +3, +2, +1, 0, −1 and −2, (+4/+3) lies 0.11 eV inside the conduction band. The energy of so spread an electron depends on the cell. At its one k-point, the perfect crystal's lowest empty level lies 1.06 eV above the conduction-band bottom, and the electron gains up to 0.38 eV by exchange with itself.", "No charge more positive than +4 was calculated, though it may reach one, so a level may be missing. Only the nearest neighbours are listed, so longer bonds may be left out.", "A shallow level's depth isn't the hybrid's own, since the model takes its mass and permittivity from the study in r²SCAN. In our tests on nine oxides of Zn, Cd or main-group metals, DD-RSH-CAM's gap was always wider than the measured one, by 0.7 eV on average. So this gap may be too wide, and levels may lie nearer one edge or both than is given.", "The remaining notes are on the crystal's structure and ground state.", "The crystal lies 39 meV per atom above another structure of this formula, a measured one (COD 2310009) in space group Ia-3."]}, "run_times": {"this_property": ["Our DFT code, r²SCAN DFPT permittivity and Born charges with their ground state (20 atoms, 72 k-points, further k-points of its own for the field's response): 38 s on 16 vCPUs (AMD EPYC).", "Our DFT code, RPA@r²SCAN dielectric matrix at one q-point with its ground state (20 atoms, 2 k-points, 1,030 empty bands, 150 eV screening cutoff): 21 s on 16 vCPUs (AMD EPYC).", "Our DFT code, DD-RSH-CAM single point (20 atoms, 32 k-points): 57 s on 16 vCPUs (AMD EPYC).", "Our DFT code, DD-RSH-CAM's screened stand-in single point with band energies (20 atoms, 32 k-points, bands at 2 k-points): 89 s on 16 vCPUs (AMD EPYC).", "Our DFT code, r²SCAN single point (20 atoms, 36 k-points): 10 s on 4 vCPUs (AMD EPYC).", "Our DFT code, HSE06 single point with band energies (20 atoms, 32 k-points, bands at 2 k-points): 2.6 min on 16 vCPUs (Intel Xeon).", "Our DFT code, r²SCAN single point with band energies (20 atoms, 90 k-points, bands at 4 k-points): 10 s on 4 vCPUs (AMD EPYC).", "Our DFT code, r²SCAN DFPT Γ-point phonons, permittivity and Born charges with their ground state (20 atoms, 72 k-points, further k-points of its own for the field's response): 2.3 min on 16 vCPUs (AMD EPYC).", "pydefect, finite-size charge corrections, 33 runs: 2 to 4 s each on 4 vCPUs, summing to 87 s.", "Its runs, timed or not, include those on the perfect crystal, and the semilocal search for the defect's structures."]}}